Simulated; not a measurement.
{"formula": "CsBe4(BO3)3", "space_group": "Pnma", "property": "lattice thermal conductivity", "of": {"temperature_K": 600}, "method": {"name": "the phonons' Boltzmann equation with three-phonon, four-phonon and isotope scattering, and wave-like tunnelling between branches, on forces from r²SCAN", "program": "The DFT code, phono3py 4.13 and FourPhonon 1.3, with our own scripts for the force constants", "known_error": "In our test of r²SCAN near 300 K on 44 crystals that are bonded in three dimensions, it lay typically 13% above single crystals' measured values and 50% above polycrystals', and one in ten was off by a factor of 2."}, "notes": ["The crystal is taken as perfectly ordered, and any mixing of its elements on one kind of site, as in a solid solution, would usually lower the conductivity, and greatly if their masses differ widely.", "The conductivity is a mean over directions, for the perfect lattice as it is at 0 K, whether or not that survives to this temperature.", "The force constants were fitted to the forces in 36 randomly displaced supercells, with Born charges found by perturbation theory with r²SCAN.", "The strongest bonds set the cubic forces' share, which says little of a loosely held atom.", "The carriers' medians are weighted by the heat that each mode carries, and that of the free path needn't be the product of the other two. These medians follow whichever modes still carry the heat, so more scattering can raise them.", "Branches are counted from the lowest at each wavevector.", "The phonons' mesh has 45 wavevectors, and a listed mode's share of the heat is that of all its equivalent wavevectors together. The modes nearest Γ also stand for the longer waves that the mesh misses, so their shares, and those of the lowest frequencies, depend on the mesh. The four-phonon rates are sampled at random, so the lifetime and share of a mode that is scattered mostly that way can be far off.", "Tunnelling between branches is in the conductivity, and is left out of the shares of the heat and of the medians.", "Wavevectors q are in the reciprocal axes of the conventional cell.", "The remaining notes are on the crystal's structure and ground state.", "The gap in r²SCAN is typically 20 to 30% too narrow, by our tests."], "values": {"conductivity_W_per_m_K": 2.5, "conductivity_by_axis_W_per_m_K": {"a": 2.8, "b": 2.7, "c": 2.1}, "isotopically_pure_conductivity_W_per_m_K": 2.6, "conductivity_in_100_nm_grains_W_per_m_K": 2.3, "conductivity_by_axis_within_one_100_nm_grain_W_per_m_K": {"a": 2.6, "b": 2.4, "c": 1.9}, "frequency_below_which_heat_is_carried_in_100_nm_grains_cm-1": {"50%": 168, "90%": 552}, "percent_of_heat_by_the_lowest_three_branches_in_100_nm_grains": 30, "lattice_thermal_diffusivity_mm2_per_s": 0.81, "isochoric_heat_capacity_MJ_per_m3_K": 3.14, "heat_carriers": {"median_free_path_nm": 3.0, "median_speed_km_per_s": 2.3, "median_lifetime_ps": 1.2, "percent_of_heat_capacity_that_carries_half_the_heat": 2.2}, "frequency_below_which_heat_is_carried_cm-1": {"50%": 119, "90%": 532}, "percent_of_heat_by_frequency_cm-1": {"0 to 100": 44, "100 to 200": 18, "200 to 300": 12, "300 to 400": 9, "400 to 500": 5, "500 to 600": 5, "600 to 700": 3, "over 700": 5}, "percent_of_heat_by_branch": {"1": 20, "2": 13, "3": 7, "4": 0, "5": 0, "6": 1, "7 to 204": 60}, "modes_that_carry_the_most_heat": [{"branch": 1, "at": "q = (0, 1/3, 0)", "equivalent_wavevectors": 2, "frequency_cm-1": 34, "speed_km_per_s": 3.6, "lifetime_ps": 24, "percent_of_heat": 6.9}, {"branch": 3, "at": "q = (0, 0, 1/5)", "equivalent_wavevectors": 2, "frequency_cm-1": 50, "speed_km_per_s": 4.2, "lifetime_ps": 12, "percent_of_heat": 5.8}, {"branch": 2, "at": "q = (0, 1/3, 0)", "equivalent_wavevectors": 2, "frequency_cm-1": 39, "speed_km_per_s": 3.5, "lifetime_ps": 19, "percent_of_heat": 5.3}, {"branch": 1, "at": "q = (0, 1/3, 1/5)", "equivalent_wavevectors": 4, "frequency_cm-1": 40, "speed_km_per_s": 2.7, "lifetime_ps": 11, "percent_of_heat": 3.9}, {"branch": 2, "at": "q = (0, 0, 1/5)", "equivalent_wavevectors": 2, "frequency_cm-1": 42, "speed_km_per_s": 2.8, "lifetime_ps": 16, "percent_of_heat": 3.5}, {"branch": 1, "at": "q = (1/3, 0, 1/5)", "equivalent_wavevectors": 4, "frequency_cm-1": 49, "speed_km_per_s": 2.4, "lifetime_ps": 9.6, "percent_of_heat": 3.1}, {"branch": 1, "at": "q = (0, 0, 1/5)", "equivalent_wavevectors": 2, "frequency_cm-1": 39, "speed_km_per_s": 2.8, "lifetime_ps": 14, "percent_of_heat": 3.0}, {"branch": 2, "at": "q = (1/3, 0, 0)", "equivalent_wavevectors": 2, "frequency_cm-1": 52, "speed_km_per_s": 2.2, "lifetime_ps": 13, "percent_of_heat": 2.7}], "heat_capacity_weighted_anharmonic_linewidth_percent_of_frequency": 2.3, "cubic_forces_at_classical_thermal_displacements_percent_of_harmonic": 18, "four_phonon_percent_of_heat_carrying_phonons_scattering": 15, "tunnelling_percent_of_conductivity": 38}, "structure": {"cell": {"a": 8.386, "b": 13.371, "c": 6.46}, "sites": [["Cs", "4c", 0.0842, 0.25, 0.1584], ["Be", "8d", 0.0628, 0.5586, 0.4122], ["Be", "8d", 0.2257, 0.1423, 0.6434], ["B", "4c", 0.4533, 0.25, 0.8143], ["B", "8d", 0.173, 0.5312, 0.809], ["O", "4c", 0.3042, 0.25, 0.7268], ["O", "8d", 0.0289, 0.1619, 0.6418], ["O", "8d", 0.0526, 0.5336, 0.6606], ["O", "8d", 0.203, 0.6114, 0.927], ["O", "8d", 0.2402, 0.5578, 0.322]], "relaxed_in": "r²SCAN", "starting_structure": "a calculated one from the Materials Project"}, "ground_state": {"method": "r²SCAN", "program": "dft", "energy_above_hull_meV_per_atom": 0, "magnetic_order": "none"}, "notes_on_the_results": {"notes": ["The conductivity would be 13% higher without four-phonon scattering, and unchanged in the relaxation-time approximation.", "Our own correction for the longest sound waves, which phono3py's mesh samples poorly, gives 9% of the conductivity.", "The grains' walls are taken to scatter every phonon. The conductivity in grains includes 0.97 W/(m K) of tunnelling, which was calculated again with the walls' scattering added to the modes' widths. The values by axis within one grain include tunnelling.", "Tunnelling isn't calculated again for the mean values without four-phonon scattering and with one isotope of each element, but is held at 0.97 W/(m K).", "By the fitted force constants, the lowest optical mode at Γ is 55 cm⁻¹, moving the atoms mostly along b, with 97% of its kinetic energy on Cs; and the lowest mode of the waves that double the cell, at q = (0, 1/2, 0), is 47 cm⁻¹, moving the atoms mostly along c, with 65% of its kinetic energy on Cs and 24% on O. A mode can be low because its atoms are heavy, so these shares needn't show which atom is held most loosely.", "A separate calculation of its harmonic spectrum, by frozen waves, found no imaginary mode at its own wavevectors."]}, "run_times": {"this_property": ["Drawing of randomly displaced supercells: 6 s on 4 vCPUs (AMD EPYC).", "r²SCAN single point, 40 runs: from 10 s (204 atoms, 2 k-points) to 2.2 min (340 atoms, 4 k-points) on 16 vCPUs, summing to 27 min.", "r²SCAN DFPT permittivity and Born charges with their ground state (68 atoms, 18 k-points, further k-points of its own for the field's response): 38 s on 16 vCPUs (Intel Xeon).", "phono3py and FourPhonon, phonon Boltzmann transport with three-phonon scattering and randomly sampled four-phonon processes, after a fit of force constants to given forces (68 atoms, 45 three-phonon q-points): 15 min on 16 vCPUs (AMD EPYC).", "Together these used 11 vCPU-hours."]}}